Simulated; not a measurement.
{"formula": "Ag2PbAuCl6", "space_group": "P-1", "property": "relaxed structure and formation energy", "method": {"name": "r²SCAN+rVV10", "program": "dft"}, "notes": ["The values with spin–orbit coupling rest on a further run, with no atom moved and the spins started along c. All the others leave it out. In our tests on four compounds of Pb, formation energies lay 0.12 eV per atom below measured enthalpies on average without the coupling, and 0.03 below with it.", "The hull is built from a list of measured and predicted phases of these elements, in the same method. Most of those were relaxed by a learned potential and then loosely by DFT, which in a few left the potential's cell as it was.", "In our tests the cohesive energies of 22 transition metals missed by 0.4 eV per atom on average, and a compound carries its elements' errors in proportion.", "Without spin–orbit coupling, which lowers free atoms of Tl, Pb, Bi and Po, the cohesive energy is too high.", "A label such as Cl1 counts that element's sites, in the structure's order.", "The formation energy is relative to fcc Ag, fcc Pb, fcc Au and Cl₂ molecules.", "Our list of phases has no other structure of this formula, so none was compared.", "Its gap is called direct or indirect in the zone of the magnetic cell, which is twice as large as the crystal's primitive cell and folds its bands.", "Without a U, the gap in r²SCAN+rVV10 of a compound with moments on an open d shell can be several times too narrow.", "r²SCAN+rVV10 can choose the wrong magnetic order, or give one to a crystal that really has none."], "structure": {"cell": {"a": 6.55, "b": 7.093, "c": 6.776, "alpha": 110.74, "beta": 115.49, "gamma": 90.6}, "sites": [["Ag", "2i", 0.1962, 0.551, 0.4106], ["Pb", "1a", 0, 0, 0], ["Au", "1e", 0.5, 0.5, 0], ["Cl", "2i", 0.0967, 0.2354, 0.4778], ["Cl", "2i", 0.2663, 0.7109, 0.1586], ["Cl", "2i", 0.4372, 0.2532, 0.1506]], "relaxed_in": "r²SCAN+rVV10", "before_relaxation": {"source": "a calculated one from the Alexandria database", "space_group": "P-1", "cell": {"a": 6.84, "b": 7.012, "c": 7.041, "alpha": 109.44, "beta": 114.12, "gamma": 92.48}, "sites": [["Ag", "2i", 0.2082, 0.6042, 0.436], ["Pb", "1a", 0, 0, 0], ["Au", "1e", 0.5, 0.5, 0], ["Cl", "2i", 0.0934, 0.2493, 0.4536], ["Cl", "2i", 0.2759, 0.7211, 0.1615], ["Cl", "2i", 0.4335, 0.2541, 0.1485]]}}, "values": {"formation_energy_eV_per_atom": -0.755, "energy_above_hull_meV_per_atom": 93, "cohesive_energy_eV_per_atom": 2.87, "band_gap_eV": 0.63, "gap_is_direct": false, "least_direct_gap_eV": 0.68, "density_g_per_cm3": 5.3, "volume_Å3_per_atom": 26.08, "magnetic_order": "antiferromagnetic", "kind_of_order_is_decided_in_this_method": true, "net_moment_μB_per_formula_unit": 0.0, "formation_energy_with_spin_orbit_eV_per_atom": -0.722, "band_gap_with_spin_orbit_eV": 0.61, "dimensions_of_bonding": 3, "is_polar": false, "nearest_neighbours_Å": {"Au–Cl": 2.43, "Ag–Cl": 2.54, "Pb–Cl": 2.84}, "neighbours": {"Ag": "5 Cl (4 at 2.54 to 2.72 and 1 at 3.14 Å) [1 more Cl at 3.50 Å]", "Pb": "6 Cl (2 at 2.84, 2 at 2.90 and 2 at 2.92 Å) [PbCl₆ octahedron, angles 82 to 98°]", "Au": "6 Cl (2 at 2.43, 2 at 2.46 and 2 at 3.19 Å) [AuCl₄ square]", "Cl1": "2 Ag at 2.57 and 2.65 Å, 1 Pb at 2.84 Å and 1 Au at 3.19 Å", "Cl2": "1 Au at 2.46 Å, 1 Ag at 2.54 Å (Au–Cl–Ag 106°) and 1 Pb at 2.90 Å", "Cl3": "1 Au at 2.43 Å, 2 Ag at 2.72 and 3.14 Å and 1 Pb at 2.92 Å"}, "shortest_distances_of_other_pairs_Å": {"Ag–Ag": 3.44, "Ag–Pb": 3.71, "Ag–Au": 3.77}, "lowest_mixture_of_other_formulas": [{"formula": "AgAuCl4", "space_group": "C2/c", "share_of_atoms": 0.4, "formation_energy_eV_per_atom": -0.574, "structure_is_from": "the Materials Project"}, {"formula": "PbCl2", "space_group": "Pnma", "share_of_atoms": 0.3, "formation_energy_eV_per_atom": -1.464, "structure_is_from": "the Materials Project"}, {"formula": "AgCl", "space_group": "Fm-3m", "share_of_atoms": 0.267, "formation_energy_eV_per_atom": -0.673, "structure_is_from": "the Materials Project"}, {"formula": "Au", "share_of_atoms": 0.033}], "energy_above_that_mixture_meV_per_atom": 93}, "notes_on_the_results": {"notes": ["DFT reaches this structure both by itself and after a learned potential has taken the relaxation's first steps. No distortion of lower symmetry was looked for, except any that an order of spins or orbitals brings, so the crystal may be unstable against one.", "Through its 5 Cl, Ag shares edges with 2 Ag, 1 Pb and 2 Au, and corners with 3 Pb and 1 Au. Through its 6 Cl, Pb shares edges with 2 Ag, and corners with 6 Ag and 6 Au. Through its 6 Cl, Au shares edges with 4 Ag, and corners with 2 Ag and 6 Pb.", "Spin–orbit coupling changes the gap by at most a third, and on average narrows the direct gaps by under a third of the least one, so the bands are taken not to be inverted by it."], "on_the_method": {"known_error": "On compounds with a large volume per atom in our tests, it missed measured formation enthalpies by 0.06 eV per atom and volumes by 1.7% on average. Its competing phases and elements may have used any of our builds. Put on one zero, their energies agreed within 0.13 meV per atom in nine of ten, but about one magnetic run in fifty ended in another state."}}, "run_times": {"relaxation_and_ground_state": ["The learned potential PET-MAD, first guess at the structure, which DFT may not use (10 atoms): 13 s on 4 vCPUs (AMD EPYC).", "r²SCAN+rVV10 single point, 18 runs (spin-polarised): from 8 s (10 atoms, 48 k-points, light settings) to 59 s (20 atoms, 90 k-points) on 16 vCPUs (Intel Xeon), summing to 5.8 min.", "r²SCAN+rVV10 single point (10 atoms, 48 k-points, light settings): 12 s on 4 vCPUs (Intel Xeon).", "r²SCAN+rVV10 relaxation, 2 runs (10 atoms, spin-polarised): 16 s (36 k-points, 6 steps) and 39 s (150 k-points, 7 steps) on 16 vCPUs (Intel Xeon).", "r²SCAN+rVV10 single point with band energies, 3 runs (20 atoms, spin-polarised): from 17 s (24 k-points, bands at 15 k-points) to 1.8 min (90 k-points, bands at 78 k-points) on 16 vCPUs (Intel Xeon), summing to 3.7 min.", "r²SCAN+rVV10+SOC single point with band energies, 2 runs (20 atoms, 24 k-points): 1.9 min (with a search for the band edges over many further k-points) and 2.3 min (bands at 15 k-points) on 16 vCPUs (Intel Xeon).", "Together these used 3.9 vCPU-hours."]}}